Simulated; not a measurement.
{"series": "NiCl2* → NiCl* + Cl* on δ-Ni₂Si(100)", "what_changes": "the layer that covers the face", "about": "These values are gathered from the members' own records, and the series may have further members that aren't given here. A pair of members is compared in the methods that have both. The methods disagree on it if two put it in opposite orders, each by more than any stated margin, and it's otherwise too close to tell if one is within that margin. Signs are counted likewise. A percentage is null where the mean size is within the margin. Agreement between methods doesn't show that they're right.", "quantities": [{"quantity": "the top above the free molecule, in eV", "methods_and_checks": ["Plane-wave PAW DFT. rev-vdW-DF2 made the structures and vibrations, from starts that learned potentials proposed, and r²SCAN+rVV10, optB88-vdW and RPBE are single points on those structures. optB88-vdW is close kin to rev-vdW-DF2, so their agreement shows little. RPBE has no dispersion, so it binds large fragments too weakly, to the slab and to each other. A star marks what is adsorbed. Energies are electronic, with no zero-point energy unless they say so. PET-MAD ran with D3 dispersion. A covered cell keeps its whole layer, and no barrier to getting through that is counted. Against 15 barriers of small molecules on Ru, Rh, Ir and NiAl, derived from measurements (three are those of functionals that match molecular beams, one of them RPBE), the mean absolute error was 0.41 eV (46% of the mean size) in rev-vdW-DF2, 0.50 (55%) in r²SCAN+rVV10, 0.35 (39%) in optB88-vdW and 0.16 (18%) in RPBE. On average rev-vdW-DF2 put the 7 from the gas 0.56 eV (77%) too low, the 5 splittings on the surface 0.29 eV (31%) too low and the 3 recombinations 0.28 eV (22%) too high. In rev-vdW-DF2, 29 differences between them of over 0.2 eV (0.87 on average) were 58% off, and 86% had the right sign. So rev-vdW-DF2 missed our pass mark (0.2 eV and 25%, with differences under 50% off and 85% right in sign). RPBE met it. Trends between faces are barely tested. No measured case had a halogen, a precursor or a large ligand, or was on Mo or a silicide. That check is of clean faces. Among spectators only two values were checked, water's binding among O on Ru and CO's barrier to burning among O on Rh (with 0.44 of a layer, against the measured 0.5), and the mean absolute error was 0.18 eV (20% of the mean size) in rev-vdW-DF2, 0.33 (37%) in r²SCAN+rVV10, 0.18 (21%) in optB88-vdW and 0.27 (30%) in RPBE. These are too few for a pass."], "members": [{"member": "none", "rev-vdW-DF2": -3.67, "r²SCAN+rVV10": -3.47, "optB88-vdW": -3.55, "RPBE": -2.52}, {"member": "N(CH3)2*, 4 in the cell, or 3.8 a nm²", "note": "Its own record lists doubts. ", "rev-vdW-DF2": -3.02, "r²SCAN+rVV10": -2.99, "optB88-vdW": -3.19, "RPBE": -1.07}, {"member": "Cl*, 6 in the cell, or 5.7 a nm²", "note": "Its own record lists doubts.", "rev-vdW-DF2": -2.58, "r²SCAN+rVV10": -2.43, "optB88-vdW": -2.5, "RPBE": -0.96}, {"member": "I*, 6 in the cell, or 5.7 a nm²", "note": "Its own record lists doubts.", "rev-vdW-DF2": -2.79, "r²SCAN+rVV10": -2.64, "optB88-vdW": -2.62, "RPBE": -0.86}, {"member": "CH3*, 8 in the cell, or 7.6 a nm²", "note": "Its own record lists doubts. ", "rev-vdW-DF2": -1.25, "r²SCAN+rVV10": -1.07, "optB88-vdW": -1.14, "RPBE": 0.64}, {"member": "O*, 10 in the cell, or 9.6 a nm²", "note": "The saddle's mode hardly changes the reacting Ni–Cl distance, so it's mainly another motion, such as a turn, a slide or an approach to the slab. Its own record lists doubts. ", "r²SCAN+rVV10": -3.14, "optB88-vdW": -2.88, "RPBE": -1.33}, {"member": "H*, 12 in the cell, or 11.5 a nm²", "note": "Its own record lists doubts.", "rev-vdW-DF2": -2.32, "r²SCAN+rVV10": -2.11, "optB88-vdW": -2.24, "RPBE": -1.12}, {"member": "Si*, 14 in the cell, or 13.4 a nm²", "note": "The saddle's mode hardly changes the reacting Ni–Cl distance, so it's mainly another motion, such as a turn, a slide or an approach to the slab. Its own record lists doubts.", "rev-vdW-DF2": -3.41, "r²SCAN+rVV10": -3.22, "optB88-vdW": -3.37, "RPBE": -2.26}, {"member": "Ni*, 24 in the cell, or 22.9 a nm²", "note": "In DFT a rough band between a minimum of the reactants and one of the products showed no saddle above both, so the top is the highest minimum on it. Its own record lists doubts.", "rev-vdW-DF2": -4.22, "r²SCAN+rVV10": -4.39, "optB88-vdW": -4.15, "RPBE": -2.91}]}]}